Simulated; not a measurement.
{"formula": "BaInAlF6", "space_group": "P3m1", "property": "Seebeck coefficient against doping and temperature", "of": {"carriers": "holes"}, "method": {"name": "Boltzmann equation at a constant relaxation time, on r²SCAN's bands with spin–orbit coupling", "program": "The DFT code and BoltzTraP2 26.3.1", "known_error": "In our only tests with gaps over 1 eV in r²SCAN, on three oxides and TiCoSb, whose gaps reach 2.2 eV, it fell short of all 14 measured coefficients, typically by a third."}, "notes": ["BoltzTraP2 interpolated the bands from 205 k-points that symmetry leaves distinct, and misses further points near the edges by about 1 meV.", "Each mass is that of one parabolic band with as many holes and the same conductivity or Seebeck coefficient.", "The values without an axis are for grains of all orientations side by side.", "While one sign of carrier conducts, the coefficient depends on how the relaxation time changes with energy, and not on its length. The second set of values has scattering in proportion to the density of states, which in doped crystals missed measurements by more, nearly always falling short, and sometimes had the wrong sign.", "Doping only moves the Fermi level in the static crystal's bands, which is crude at 10²¹ per cm³. Phonon drag and polarons are left out, and whether the crystal can be so doped or so heated isn't calculated.", "The remaining notes are on the crystal's structure and ground state.", "The gap of a halide in r²SCAN is typically 25 to 35% too narrow, by our tests."], "caution": "Some of these results are doubtful; see the notes after them.", "structure": {"cell": {"a": 5.639, "c": 4.739}, "sites": [["Ba", "1a", 0, 0, 0], ["In", "1b", "1/3", "2/3", 0.4555], ["Al", "1c", "2/3", "1/3", 0.6624], ["F", "3d", 0.514, 0.486, 0.8815], ["F", "3d", 0.8236, 0.1764, 0.4579]], "relaxed_in": "r²SCAN", "starting_structure": "a calculated one from the Alexandria database"}, "values": {"net_doping_per_cm3": [1e+18, 1e+19, 1e+20, 1e+21], "seebeck_coefficient_microvolt_per_K": {"300 K": [698, 501, 306, 138], "600 K": [785, 587, 389, 196], "900 K": [817, 618, 420, 221]}, "seebeck_coefficient_with_scattering_by_density_of_states_microvolt_per_K": {"300 K": [626, 428, 238, 97], "600 K": [753, 555, 360, 189], "900 K": [821, 623, 426, 239]}, "seebeck_coefficient_by_axis_microvolt_per_K": {"a": {"300 K": [701, 503, 309, 140], "600 K": [788, 590, 392, 199], "900 K": [819, 620, 422, 223]}, "c": {"300 K": [674, 476, 281, 109], "600 K": [749, 550, 353, 159], "900 K": [782, 584, 386, 188]}}, "conductivity_over_relaxation_time_1e18_per_ohm_m_s": {"300 K": [0.012, 0.12, 1.2, 12], "600 K": [0.012, 0.12, 1.2, 11], "900 K": [0.011, 0.11, 1.1, 11]}, "conductivity_over_relaxation_time_by_axis_1e18_per_ohm_m_s": {"a": {"300 K": [0.017, 0.17, 1.7, 16], "600 K": [0.016, 0.16, 1.6, 16], "900 K": [0.016, 0.16, 1.5, 15]}, "c": {"300 K": [0.0037, 0.037, 0.36, 3.0], "600 K": [0.0027, 0.027, 0.27, 2.3], "900 K": [0.0022, 0.022, 0.21, 1.9]}}, "fermi_level_below_the_valence_band_top_eV": {"300 K": [-0.14, -0.08, -0.02, 0.07], "600 K": [-0.34, -0.22, -0.1, 0.04], "900 K": [-0.56, -0.38, -0.2, 0.0]}, "conductivity_mass_in_electron_masses": {"300 K": [2.3, 2.3, 2.3, 2.4], "600 K": [2.4, 2.4, 2.4, 2.5], "900 K": [2.5, 2.5, 2.6, 2.6]}, "seebeck_mass_in_electron_masses": {"300 K": [4.9, 4.9, 5.0, 5.4], "600 K": [4.8, 4.8, 4.8, 4.6], "900 K": [4.1, 4.1, 4.0, 3.8]}, "highest_power_factor_over_relaxation_time_1e10_W_per_m_K2_s": {"300 K": 23, "600 K": 44, "900 K": 53}, "doping_at_that_power_factor_per_cm3": {"300 K": 1e+21, "600 K": 1e+21, "900 K": 1e+21}, "seebeck_coefficient_at_that_power_factor_microvolt_per_K": {"300 K": 138, "600 K": 196, "900 K": 221}, "gap_of_these_bands_eV": 4.45}, "ground_state": {"method": "r²SCAN", "program": "dft", "energy_above_hull_meV_per_atom": 50, "magnetic_order": "none"}, "notes_on_the_results": {"notes": ["The bands have a gap of 4.45 eV, against a gap of 4.47 eV without spin–orbit coupling.", "Within 0.3 eV of their top, the valence bands have maxima at H (2 valleys). Valleys with a barrier of under 15 meV between them count as one.", "The highest power factor is sought among the dopings of 10¹⁷ to 10²¹ per cm³ that give the coefficient the carriers' own sign, and leave the Fermi level within 0.5 eV of the gap. At 300, 600 and 900 K it is still rising at one of those limits."]}, "run_times": {"this_property": ["r²SCAN+SOC single point with band energies, 2 runs (9 atoms, 80 k-points): 9 s (bands at 51 k-points) and 34 s (bands at 194 k-points) on 16 vCPUs.", "BoltzTraP2, band interpolation and Boltzmann transport (9 atoms, 8 bands, 205 irreducible k-points): 6 s on 4 vCPUs (AMD EPYC).", "BoltzTraP2, band interpolation and search for valleys (9 atoms, 8 bands, 205 irreducible k-points): 3 s on 4 vCPUs (AMD EPYC).", "Together these used 12 vCPU-minutes."]}}